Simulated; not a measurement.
{"series": "On GaN(0001), with three Cl for every four top Ga atoms, one Ga atom takes one OCH₃ after another", "what_changes": "their number", "about": "These values are gathered from the members' own records, and the series may have further members that aren't given here. A pair of members is compared in the methods that have both. The methods disagree on it if two put it in opposite orders, each by more than any stated margin, and it's otherwise too close to tell if one is within that margin. Signs are counted likewise. A percentage is null where the mean size is within the margin. Agreement between methods doesn't show that they're right.", "quantities": [{"quantity": "the energy to take up the last ligand from its acid, in eV", "methods_and_checks": ["A model of a step in thermal atomic layer etching. Materials and reagents are varied systematically, so this pair needn't be a known or workable etch. Each value is the energy of its equation's right side less the left, so a large positive one is a very unfavourable step. What isn't in square brackets is a gas. Each gas is the one written molecule, though some would condense or form dimers, as those of Al and Ga do strongly. Plane-wave PAW DFT, with no zero-point terms. Learned potentials proposed the structures, r²SCAN+rVV10 converged them, and any other method is a single point on those. RPBE has no dispersion term, so can put a state that dispersion binds, as it does a large adsorbed molecule, far too high. This sort missed our check against the temperatures at which chlorosilanes and TiCl₄ begin to etch fluoride powders, which tests only an order. Over 17 cases, the energy of an atom's whole removal from one flat face in r²SCAN+rVV10 put 28 of 38 like pairs (74%) in the measured order, where the mark was 75% and chance gives 50%. Those cases rest on seven slabs, and no other ligand or sort of surface was tested. With two or more ligands on the atom, one search alone can miss a far lower form. "], "members": [{"member": "1", "note": "[surface] + CH₃OH → [Ga with 1 OCH₃] + HCl. With 1 OCH₃, 3 of the surface's own Cl have gone to new sites, and that state's energy includes this, on which the methods can differ much. Its own record lists a doubt.", "r²SCAN+rVV10": 0.02, "HSE06-D3(BJ)": 0.17, "rev-vdW-DF2": 0.03, "RPBE": 0.25, "ωB97M-V": 0.03}, {"member": "2", "note": "[Ga with 1 OCH₃] + CH₃OH → [Ga with 2 OCH₃] + HCl. With 1 OCH₃, 3 of the surface's own Cl have gone to new sites, and that state's energy includes this, on which the methods can differ much. With 2 OCH₃, 2 of the surface's own Cl have gone to new sites, and that state's energy includes this, on which the methods can differ much. With 2 OCH₃, a ligand is mainly bonded to a neighbouring Ga atom. Its own record lists a doubt.", "r²SCAN+rVV10": 0.19, "HSE06-D3(BJ)": 0.35, "rev-vdW-DF2": 0.17, "RPBE": 0.39, "ωB97M-V": 0.22}], "agreement": {"margin": 0.03, "all methods but RPBE": {"on_each_member's_sign": {"agree": 1, "disagree": 0, "too_close_to_tell": 1}, "on_each_pair's_order": {"agree": 1, "disagree": 0}}, "all methods": {"on_each_member's_sign": {"agree": 1, "disagree": 0, "too_close_to_tell": 1}, "on_each_pair's_order": {"agree": 1, "disagree": 0}}, "HSE06-D3(BJ) against r²SCAN+rVV10": {"on_each_member's_sign": {"agree": 1, "disagree": 0, "too_close_to_tell": 1}, "on_each_pair's_order": {"agree": 1, "disagree": 0}, "mean_difference": 0.155, "mean_absolute_difference_as_percent_of_the_mean_size": 147.6, "mean_absolute_difference_in_changes_between_members_as_percent_of_their_mean_size": 5.9}, "rev-vdW-DF2 against r²SCAN+rVV10": {"on_each_member's_sign": {"agree": 1, "disagree": 0, "too_close_to_tell": 1}, "on_each_pair's_order": {"agree": 1, "disagree": 0}, "mean_difference": -0.005, "mean_absolute_difference_as_percent_of_the_mean_size": 14.3, "mean_absolute_difference_in_changes_between_members_as_percent_of_their_mean_size": 17.6}, "ωB97M-V against r²SCAN+rVV10": {"on_each_member's_sign": {"agree": 1, "disagree": 0, "too_close_to_tell": 1}, "on_each_pair's_order": {"agree": 1, "disagree": 0}, "mean_difference": 0.02, "mean_absolute_difference_as_percent_of_the_mean_size": 19.0, "mean_absolute_difference_in_changes_between_members_as_percent_of_their_mean_size": 11.8}, "RPBE against r²SCAN+rVV10": {"on_each_member's_sign": {"agree": 1, "disagree": 0, "too_close_to_tell": 1}, "on_each_pair's_order": {"agree": 1, "disagree": 0}, "mean_difference": 0.215, "mean_absolute_difference_as_percent_of_the_mean_size": 204.8, "mean_absolute_difference_in_changes_between_members_as_percent_of_their_mean_size": 17.6}}}]}